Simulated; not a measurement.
{"title": "The resistivity that dilute W adds to RuAl", "method": "Plane-wave PAW DFT in our DFT code, at 570 eV with a Fermi–Dirac smearing of 0.1 eV. In a small cell of 64 sites, r²SCAN relaxed each defect from one or more shaken starts with no symmetry, and the lowest end was searched for lower electronic and magnetic states in each functional but LAK, which is run without spin, and only where r²SCAN finds no moment. A moment that gains under 0.01 eV is dropped. That form, and up to two within 0.2 eV of it, were then relaxed with their symmetry held in a large cell of 216 sites at the crystal's own lattice, which chose between them. The resistivity is that of a lone defect in the infinite metal, to all orders in the large cell's self-consistent potential (on 4×4×4 k-points), and is averaged over its equivalent sites and orientations. One at.% is one defect for each 100 of the crystal's atoms. PBEsol, RPBE and LAK take the same structure, scaled to their own volume of the crystal. It's the cold, dilute limit, with no phonons, clusters or Kondo effect, and with no spin–orbit coupling unless that is named.", "our tests": "In our r²SCAN tests on about ten symmetric defects in six good metals, a denser mesh or a smearing of 0.04 eV changed the resistivity by at most 2%, and a cell of half the size by at most 4% (or 5% for one very weak scatterer). On 28 impurities' places, about twice as many fresh starts of the same kinds found nothing lower by more than about 0.01 eV, but other kinds of start often did. The functionals' spread is no bound on the error. Where H, B, C, N, O, F, P, S, Cl or Ar stands for a host atom, it was also searched from farther off that site. That found a lower form or pair at about one site in five, as their records say. Other guests had that search only in a few roomy hosts. About 600 of the searched sites also had a wider search in VASP, which led to a still lower form or pair at about 4% of them, so some of the rest probably have one too.", "lab check": "This method passed its lab check on elemental metals. The main method differed from the measured residual resistivities of 67 solutes and vacancies, in 12 elemental metals, by 30% on average, where our limit for passing is 35%. The 6 vacancies were off by a factor of 1.6 on average (5 too high), and the 12 solutes in cobalt by a factor of 1.6 on average (11 too low). The worst was a magnetic solute, too low by a factor of 4.9 in r²SCAN, but within a quarter in three other functionals. The main method differed from 6 less certain values, among them Ru's only two, by a factor of 2.3 on average. We found no measurement for Rh, Ir or a compound.", "host": {"formula": "RuAl", "structure": "CsCl type", "space group": "Pm-3m (221)", "a, b and c in r²SCAN, Å": [2.984, 2.984, 2.984]}, "defects": [{"defect": "W on the Ru site", "the added resistivity in the dilute limit, in µΩ·cm per at.%, as a mean over directions": {"r²SCAN": 6.35, "PBEsol": 6.68, "RPBE": 6.68, "LAK": 6.18}, "the methods' range, as % of their mean": 8, "that resistivity from the small cell, in r²SCAN": {"relaxed": 6.08, "with the host's atoms left on their sites": 4.29, "relaxed, with spin–orbit coupling": 6.42}, "the relaxed defect, in r²SCAN": {"nearest atoms' distances from it, Å (and those of their sites in the perfect crystal)": ["1 Al at 2.66 (2.40)", "3 Ru at 2.67 (2.88)", "3 Al at 2.72 (2.53)", "3 Al at 2.77 (2.65)", "1 Al at 2.82 (2.77)", "3 Ru at 3.01 (3.09)"], "largest move of a host atom, Å": 0.26, "distance from the site's middle, Å": 0.19, "swelling of the crystal at a fixed number of sites, Å³, from the stress": 5.2, "Bader charge, e": -0.28, "host atoms' median Bader charges, e": {"Ru": -2.12, "Al": 2.12}}, "search": {"starts": 1}, "doubts": ["Some of these results are doubtful; see the notes after them."], "notes_on_the_results": {"doubts": ["In r²SCAN it lies 1.2 eV above two separate defects, W on the Al site and Al on the Ru site, so it's probably only metastable against parting into those."]}}, {"defect": "W on the Al site", "the added resistivity in the dilute limit, in µΩ·cm per at.%, as a mean over directions": {"r²SCAN": 4.44, "PBEsol": 4.41, "RPBE": 4.44, "LAK": 4.41}, "the methods' range, as % of their mean": 1, "that resistivity from the small cell, in r²SCAN": {"relaxed": 4.43, "with the host's atoms left on their sites": 4.53, "relaxed, with spin–orbit coupling": 4.63}, "the relaxed defect, in r²SCAN": {"nearest atoms' distances from it, Å (and those of their sites in the perfect crystal)": ["8 Ru at 2.59 (2.58)", "6 Al at 3.00 (2.98)"], "largest move of a host atom, Å": 0.03, "swelling of the crystal at a fixed number of sites, Å³, from the stress": 3.4, "Bader charge, e": 0.91, "host atoms' median Bader charges, e": {"Ru": -2.12, "Al": 2.12}}, "search": {"starts": 1}}], "where it sits": {"about": "Each place's energy over the lowest one's, in eV, with any host atom that it replaces returned to the crystal. Vibrations are left out, and this doesn't say how much dissolves. The energies depend on the host's chemical potentials, and are given at the two outer bounds, where one of its own point defects costs nothing. A compound that forms a second phase first can stop an eV or more short of either. A functional is left out if those defects lack it, or if in it they would form by themselves. A place that is lowest at both bounds is lowest at any composition, and otherwise these don't settle it.", "at the bound that is rich in Ru": {"on the Ru site": {"r²SCAN": 3.1, "PBEsol": 3.31, "RPBE": 3.08}, "on the Al site": {"r²SCAN": 0.0, "PBEsol": 0.0, "RPBE": 0.0}}, "at the bound that is rich in Al": {"on the Ru site": {"r²SCAN": 1.2, "PBEsol": 1.03, "RPBE": 1.0}, "on the Al site": {"r²SCAN": 0.0, "PBEsol": 0.0, "RPBE": 0.0}}, "halfway between those": {"on the Ru site": {"r²SCAN": 2.15, "PBEsol": 2.17, "RPBE": 2.04}, "on the Al site": {"r²SCAN": 0.0, "PBEsol": 0.0, "RPBE": 0.0}}}, "series": ["The resistivity of W in place of an atom in conductors for wiring", "The resistivity of foreign atoms on the Ru site of RuAl", "The resistivity of foreign atoms on the Al site of RuAl"], "structures, in r²SCAN": {"crystal": {"primitive vectors, Å": [[2.9836, 0.0, 0.0], [0.0, 2.9836, 0.0], [0.0, 0.0, 2.9836]], "atoms, Å": ["Ru 0 0 0", "Al 1.4918 1.4918 1.4918"], "supercell, in primitive vectors": [[3, 3, 3], [-3, 3, -3], [-3, -3, 3]]}, "W on the Ru site": {"place in the crystal, Å": [0.0, 0.0, 0.0], "nearest atoms, from there": ["W 0.108 0.108 0.108", "Al -1.52 -1.52 -1.52", "Al 1.533 -1.576 -1.576", "Al -1.576 -1.576 1.533", "Al -1.576 1.533 -1.576", "Ru 2.774 0.008 0.008", "Al -1.631 1.586 1.586", "Ru 0.008 0.008 2.774", "Al 1.586 1.586 -1.631", "Ru 0.008 2.774 0.008", "Al 1.586 -1.631 1.586", "Al 1.644 1.644 1.644", "Ru -2.899 0.005 0.005", "Ru 0.005 0.005 -2.899", "Ru 0.005 -2.899 0.005", "Ru 2.992 2.992 -0.008", "Ru 2.992 -0.008 2.992", "Ru -0.008 2.992 2.992", "Ru -0.008 2.994 -2.995", "Ru -0.008 -2.995 2.994", "Ru 2.994 -2.995 -0.008", "Ru 2.994 -0.008 -2.995", "Ru -2.995 -0.008 2.994", "Ru -2.995 2.994 -0.008", "Ru -0.009 -2.996 -2.996", "Ru -2.996 -2.996 -0.009", "Ru -2.996 -0.009 -2.996"]}, "W on the Al site": {"place in the crystal, Å": [1.492, 1.492, 1.492], "nearest atoms, from there": ["W 0 0 0", "Ru 1.498 -1.498 -1.498", "Ru 1.498 1.498 -1.498", "Ru 1.498 -1.498 1.498", "Ru -1.498 -1.498 -1.498", "Ru -1.498 -1.498 1.498", "Ru -1.498 1.498 -1.498", "Ru -1.498 1.498 1.498", "Ru 1.498 1.498 1.498", "Al 3.001 0 0", "Al -3.001 0 0", "Al 0 0 3.001", "Al 0 0 -3.001", "Al 0 3.001 0", "Al 0 -3.001 0", "Al 0 2.993 -2.993", "Al 0 -2.993 2.993", "Al 0 -2.993 -2.993", "Al 2.993 2.993 0", "Al 2.993 -2.993 0", "Al 2.993 0 2.993", "Al 2.993 0 -2.993", "Al -2.993 0 2.993", "Al -2.993 2.993 0", "Al 0 2.993 2.993", "Al -2.993 -2.993 0", "Al -2.993 0 -2.993"]}}, "run_times": ["r²SCAN relaxation of the perfect crystal in our DFT code (2 atoms): 7 s on 8 vCPUs (AMD EPYC).", "r²SCAN relaxations from several starts, without symmetry, in our DFT code, 2 runs (64 atoms): 258 to 367 s each on 16 vCPUs (AMD EPYC).", "r²SCAN search for lower electronic states in our DFT code, 2 runs (64 atoms): 230 to 232 s each on 16 vCPUs (AMD EPYC).", "PBEsol stresses of the perfect crystal, for its volume, in our DFT code (2 atoms): 9 s on 8 vCPUs (AMD EPYC).", "PBEsol search for lower electronic states in our DFT code, 2 runs (64 atoms): 66 to 116 s each on 16 vCPUs (AMD EPYC).", "RPBE stresses of the perfect crystal, for its volume, in our DFT code (2 atoms): 11 s on 8 vCPUs (AMD EPYC).", "RPBE search for lower electronic states in our DFT code, 2 runs (64 atoms): 107 to 109 s each on 16 vCPUs (AMD EPYC).", "r²SCAN relaxation in our DFT code, 2 runs (216 atoms): 67 to 438 s each on 16 vCPUs (AMD EPYC).", "r²SCAN residual resistivity in our DFT code, in which at least one calculation stopped for want of memory: 397 s on 16 vCPUs (AMD EPYC).", "r²SCAN residual resistivity in our DFT code (216 atoms): 25 s on one H200.", "PBEsol residual resistivity in our DFT code, in which at least one calculation stopped for want of memory: 221 s on 16 vCPUs (AMD EPYC).", "PBEsol residual resistivity in our DFT code (216 atoms): 20 s on one H200.", "RPBE residual resistivity in our DFT code, in which at least one calculation stopped for want of memory: 178 s on 16 vCPUs (AMD EPYC).", "RPBE residual resistivity in our DFT code (216 atoms): 19 s on one H200.", "LAK stresses of the perfect crystal, for its volume, in our DFT code (2 atoms): 10 s on 8 vCPUs (AMD EPYC).", "LAK residual resistivity in our DFT code, in which at least one calculation stopped for want of memory: 252 s on 16 vCPUs (AMD EPYC).", "LAK residual resistivity in our DFT code (216 atoms): 27 s on one H200.", "r²SCAN residual resistivity in our DFT code, 5 runs (64 to 216 atoms): 26 to 227 s each on 16 vCPUs (AMD EPYC).", "r²SCAN+SOC residual resistivity in our DFT code, 2 runs (64 atoms): 151 to 370 s each on 16 vCPUs (AMD EPYC).", "r²SCAN single point on the perfect supercell in our DFT code, 2 runs (64 to 216 atoms): 7 to 30 s each on 16 vCPUs (AMD EPYC).", "PBEsol single point on the perfect supercell in our DFT code (216 atoms): 22 s on 16 vCPUs (AMD EPYC).", "RPBE single point on the perfect supercell in our DFT code (216 atoms): 27 s on 16 vCPUs (AMD EPYC).", "r²SCAN stresses of the perfect crystal, for its volume, in our DFT code (2 atoms): 10 s on 8 vCPUs (AMD EPYC).", "PBEsol residual resistivity in our DFT code (216 atoms): 224 s on 16 vCPUs (AMD EPYC).", "RPBE residual resistivity in our DFT code (216 atoms): 146 s on 16 vCPUs (AMD EPYC).", "LAK residual resistivity in our DFT code (216 atoms): 275 s on 16 vCPUs (AMD EPYC)."]}